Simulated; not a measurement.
{"formula": "Fe2V4O13", "space_group": "P2_1/c", "property": "effective masses", "method": {"name": "r²SCAN+U without spin–orbit coupling or phonons, as the bare bands' conductivity masses, averaged over each edge's carriers at 300 K", "program": "The DFT code and BoltzTraP2 26.3.1"}, "notes": ["A carrier's mass is the harmonic mean over directions.", "The distance to the next band is the least at one k-point, among the states within 0.1 eV of the edge.", "The moments are held in their order, which a real crystal may have lost at 300 K. Another order, even of nearly the same energy, can halve or double a heavy mass.", "These masses can depend strongly on the U, and with the same U two codes differed by a quarter in one of our tests. Real carriers in such a crystal may hop as small polarons, which are left out.", "Coordinates of k are in the reciprocal axes of the conventional cell.", "The remaining notes are on the crystal's structure and ground state.", "In our tests on oxides, the gap in r²SCAN with a U missed measured ones by 0.5 eV on average, and was about as often too wide as too narrow.", "r²SCAN+U can choose the wrong magnetic order, or give one to a crystal that really has none."], "caution": "Some of these results are doubtful; see the notes after them.", "values": {"electron_mass_mₑ": 9.2, "electron_masses_by_direction_mₑ": {"at 6° from c": 4.3, "along b": 17, "at 6° from the normal to the bc plane": 31}, "electron_density_of_states_mass_mₑ": 10, "effective_density_of_conduction_states_at_300_K_per_cm3": 8.1e+20, "conduction_bottom_at": "zone-boundary point k = (0, 0.5, 0)", "distance_to_the_next_conduction_band_of_its_spin_eV": 0.0, "hole_mass_mₑ": 11, "hole_masses_by_direction_mₑ": {"along b": 5.9, "at 5° from a": 14, "at 5° from the normal to the ab plane": 28}, "hole_density_of_states_mass_mₑ": 9.1, "effective_density_of_valence_states_at_300_K_per_cm3": 6.9e+20, "valence_top_at": "Γ", "distance_to_the_next_valence_band_of_its_spin_eV": 0.0}, "structure": {"cell": {"a": 8.359, "b": 9.421, "c": 14.614, "beta": 102.63}, "sites": [["Fe", "4e", 0.193, 0.0006, 0.0073], ["Fe", "4e", 0.3052, 0.0011, 0.4837], ["V", "4e", 0.0418, 0.7097, 0.0919], ["V", "4e", 0.1405, 0.7405, 0.8239], ["V", "4e", 0.2538, 0.2237, 0.6721], ["V", "4e", 0.4683, 0.2134, 0.9057], ["O", "4e", 0.0084, 0.6178, 0.5464], ["O", "4e", 0.0571, 0.1668, 0.6845], ["O", "4e", 0.1386, 0.6157, 0.0243], ["O", "4e", 0.1414, 0.1371, 0.4116], ["O", "4e", 0.1602, 0.6155, 0.3902], ["O", "4e", 0.1579, 0.7136, 0.2093], ["O", "4e", 0.2326, 0.1156, 0.125], ["O", "4e", 0.28, 0.6196, 0.8702], ["O", "4e", 0.319, 0.1128, 0.6006], ["O", "4e", 0.3469, 0.6399, 0.5763], ["O", "4e", 0.3496, 0.116, 0.9588], ["O", "4e", 0.3872, 0.2245, 0.7834], ["O", "4e", 0.493, 0.1151, 0.4527]], "relaxed_in": "r²SCAN+U (U = 2.5 eV on Fe and 1 eV on V)", "starting_structure": "a measured one from the Crystallography Open Database"}, "ground_state": {"method": "r²SCAN+U", "program": "dft", "energy_above_hull_meV_per_atom": 0, "magnetic_order": "antiferromagnetic"}, "notes_on_the_results": {"on_the_method": {"known_error": "We have no test on magnets or on bands as narrow as its electrons' and holes', whose masses depend strongly on the functional and the U, and whose real carriers often hop as small polarons."}}, "run_times": {"this_property": ["r²SCAN+U single point with band energies, 11 runs (76 atoms, 36 k-points, spin-polarised): from 1.9 min (bands at 1 k-point) to 10 min (bands at 108 k-points) on 16 vCPUs (AMD EPYC), summing to 80 min.", "BoltzTraP2, band interpolation and Boltzmann transport (76 atoms, 54 bands, 162 irreducible k-points): 6 s on 4 vCPUs (AMD EPYC).", "Together these used 21 vCPU-hours."]}}